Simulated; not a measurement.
{"formula": "C20H13ClN2O3S", "space_group": "P-1", "property": "orbital make-up of the electronic states", "method": {"name": "r²SCAN+rVV10, with Löwdin's projections of the states", "program": "our DFT code", "known_error": "In our tests on 61 crystals, our DFT code and VASP agreed within 0.05 eV on a centre and 1 point on a share nine times in ten, but another choice of orbitals often changes a share by 10 to 60% of itself, and typically moves a centre by 0.1 eV, or by 0.3 for an early metal's d and 0.7 for a metal's p."}, "notes": ["Our DFT code projects the states on free atoms' orbitals, made orthogonal by Löwdin's method, and our own script averages over energy, so counts and shares are approximate.", "A shell's centre is the mean energy of the middle 80% of its filled states, over all its element's atoms, and its marks are the means around their 10% and 90% points. Its count includes its share of the bonds, so a formally empty shell has one too.", "What a shell has below the lowest energy that is counted, as in the 2s bands of N, O and F, is left out, so its count can be short.", "Energies are from the valence-band top, and states are counted down to −12 eV. A shell may have gaps between its marks, so its centre is a mean and needn't be a level. Weight in a distant band can pull a mark far out, and the centre too.", "The shares of the highest filled and the lowest empty state are means over any states that are degenerate with them. Those within 0.3 eV can differ, since a flatter band nearby can outweigh that state.", "The rest of the states lies in shells that aren't named, such as most elements' outer s, or in no orbital, as between the atoms.", "The remaining notes are on the crystal's structure and ground state.", "In a crystal of molecules, the gap in r²SCAN+rVV10 was typically 35 to 45% narrower than by G₀W₀ in our tests."], "structure": {"cell": {"a": 7.729, "b": 9.385, "c": 12.206, "alpha": 92.66, "beta": 94.49, "gamma": 108.2}, "sites": [["C", "2i", -0.0108, 0.0749, 0.2204], ["C", "2i", 0.03, 0.2675, 0.722], ["C", "2i", 0.0338, 0.8656, 0.8794], ["C", "2i", 0.0169, 0.8507, 0.3724], ["C", "2i", 0.0557, 0.5551, 0.1616], ["C", "2i", 0.1029, 0.6737, 0.2423], ["C", "2i", 0.1066, 0.1717, 0.0522], ["C", "2i", 0.125, 0.5052, 0.8847], ["C", "2i", 0.1545, 0.0521, 0.2534], ["C", "2i", 0.2093, 0.3266, 0.7704], ["C", "2i", 0.2204, 0.5756, 0.5652], ["C", "2i", 0.2573, 0.4457, 0.851], ["C", "2i", 0.2712, 0.149, 0.0854], ["C", "2i", 0.2686, 0.6864, 0.6509], ["C", "2i", 0.298, 0.0887, 0.1858], ["C", "2i", 0.2928, 0.0502, 0.4428], ["C", "2i", 0.3351, 0.5872, 0.4817], ["C", "2i", 0.4332, 0.8036, 0.6553], ["C", "2i", 0.4542, 0.184, 0.4307], ["C", "2i", 0.4937, 0.7078, 0.481], ["H", "2i", 0.0602, 0.8077, 0.4478], ["H", "2i", 0.1022, 0.1159, 0.6109], ["H", "2i", 0.1198, 0.9526, 0.7258], ["H", "2i", 0.0889, 0.2158, 0.9732], ["H", "2i", 0.0978, 0.4804, 0.564], ["H", "2i", 0.1639, 0.8498, 0.9045], ["H", "2i", 0.1589, 0.5076, 0.1365], ["H", "2i", 0.1623, 0.5987, 0.9467], ["H", "2i", 0.1802, 0.6799, 0.7161], ["H", "2i", 0.2437, 0.7214, 0.2782], ["H", "2i", 0.3127, 0.2794, 0.7451], ["H", "2i", 0.398, 0.4923, 0.8867], ["H", "2i", 0.4231, 0.2826, 0.5871], ["O", "2i", 0.1522, 0.359, 0.3985], ["O", "2i", 0.2736, 0.0018, 0.5345], ["O", "2i", 0.384, 0.485, 0.3157], ["N", "2i", 0.1704, 0.9842, 0.3538], ["N", "2i", 0.2871, 0.4691, 0.3921], ["S", "2i", 0.4914, 0.9371, 0.7699], ["Cl", "2i", 0.443, 0.1914, -0.0028]], "relaxed_in": "r²SCAN+rVV10", "starting_structure": "a measured one from the Crystallography Open Database"}, "values": {"filled_shells": {"C 2p": {"electrons_per_atom": 2.8, "centre_eV": -4.75, "lower_mark_eV": -9.4, "upper_mark_eV": -0.9}, "H 1s": {"electrons_per_atom": 0.7, "centre_eV": -5.56, "lower_mark_eV": -9.6, "upper_mark_eV": -2.8}, "O 2p": {"electrons_per_atom": 4.5, "centre_eV": -3.42, "lower_mark_eV": -8.2, "upper_mark_eV": -1.0}, "N 2p": {"electrons_per_atom": 2.6, "centre_eV": -6.34, "lower_mark_eV": -9.9, "upper_mark_eV": -0.8}, "S 3p": {"electrons_per_atom": 3.9, "centre_eV": -2.51, "lower_mark_eV": -6.7, "upper_mark_eV": -0.1}, "Cl 3p": {"electrons_per_atom": 5.1, "centre_eV": -3.08, "lower_mark_eV": -6.3, "upper_mark_eV": -1.1}}, "shares_within_0.3_eV_of_the_valence_band_top_percent": {"C 2p": 41, "S 3p": 30, "O 2p": 11, "N 2p": 10, "Cl 3p": 4, "H 1s": 1, "the rest": 2}, "shares_within_0.3_eV_of_the_conduction_band_bottom_percent": {"O 2p": 40, "C 2p": 30, "N 2p": 24, "S 3p": 2, "the rest": 3}, "shares_of_the_highest_filled_state_percent": {"S 3p": 51, "C 2p": 32, "O 2p": 5, "Cl 3p": 5, "N 2p": 4, "H 1s": 1, "the rest": 2}, "shares_of_the_lowest_empty_state_percent": {"O 2p": 42, "C 2p": 30, "N 2p": 24, "S 3p": 1, "the rest": 3}}, "ground_state": {"method": "r²SCAN+rVV10", "program": "our DFT code", "energy_above_hull_meV_per_atom": 346, "magnetic_order": "none"}, "notes_on_the_results": {"notes": ["The remaining notes are on the crystal's structure and ground state.", "Its volume ends 6% smaller than in the measured structure from which it began. The calculation leaves out thermal and zero-point expansion."]}, "run_times": {"this_property": ["Our DFT code, r²SCAN+rVV10 single point with density of states (80 atoms, 36 k-points, 280-point k-mesh for the density of states): 6.7 min on 16 vCPUs (Intel Xeon)."]}}